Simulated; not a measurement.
{"formula": "SbP2O7", "space_group": "Pna2_1", "property": "Mössbauer parameters", "of": {"nucleus": "121Sb"}, "method": {"name": "r²SCAN", "program": "dft", "known_error": "In our tests its isomer shifts missed 16 measured ones by 0.5 mm/s on average, and its quadrupole couplings missed 83 measured ones of various elements, three of them Sb's, by 10% in the median."}, "notes": ["The parameters are for atoms at rest. Velocities are for the γ ray of 37.13 keV. The coupling is eQVzz, for the ground level's tabulated quadrupole moment Q of −543 mb (Stone, IAEA, INDC(NDS)-0833, 2021). A site's number counts its element's sites in the structure's order.", "The isomer shift is against InSb, from the density at the nucleus by a straight line that is fitted to the measured shifts of 16 sites. In our tests that line put InSb itself at +0.47 mm/s, and not at zero. How well it ranks similar crystals hasn't been tested.", "Spin–orbit coupling is left out, which can move the gradients at and beside Sb. In our tests it moved some heavy elements' by next to nothing, and Bi's in Bi₂Se₃ by over half.", "The remaining notes are on the crystal's structure and ground state.", "The gap in r²SCAN is typically 20 to 30% too narrow, by our tests."], "values": {"sites": {"Sb1": {"isomer_shift_mm_per_s": -9.14, "quadrupole_coupling_mm_per_s": 8.97, "Vzz_1e21_V_per_m2": -20.5, "asymmetry": 0.4, "Vzz_axis": "at 24° to its shortest bond (to O)"}, "Sb2": {"isomer_shift_mm_per_s": 9.86, "quadrupole_coupling_mm_per_s": -1.41, "Vzz_1e21_V_per_m2": 3.22, "asymmetry": 0.62, "Vzz_axis": "at 81° to its shortest bond (to O)"}}, "mean_isomer_shift_mm_per_s": 0.36}, "structure": {"cell": {"a": 8.029, "b": 16.246, "c": 8.063}, "sites": [["Sb", "4a", 0.0167, 0.1317, 0], ["Sb", "4a", 0.018, 0.3786, 0.4718], ["P", "4a", 0.0729, 0.5706, 0.3545], ["P", "4a", 0.1078, 0.8121, 0.0995], ["P", "4a", 0.1117, 0.3266, 0.0913], ["P", "4a", 0.1235, 0.0951, 0.3736], ["O", "4a", 0.0069, 0.3271, 0.252], ["O", "4a", 0.0249, 0.0214, 0.3322], ["O", "4a", 0.0332, 0.427, 0.6943], ["O", "4a", 0.0514, 0.1422, 0.5355], ["O", "4a", 0.0588, 0.4091, -0.0032], ["O", "4a", 0.0596, 0.2562, 0.98], ["O", "4a", 0.0771, 0.7196, 0.0742], ["O", "4a", 0.1208, 0.4799, 0.3857], ["O", "4a", 0.1345, 0.8332, 0.2773], ["O", "4a", 0.1384, 0.1593, 0.2373], ["O", "4a", 0.1997, 0.5715, 0.9409], ["O", "4a", 0.2057, 0.834, 0.6277], ["O", "4a", 0.2182, 0.6267, 0.3592], ["O", "4a", 0.245, 0.3357, 0.4876]], "relaxed_in": "r²SCAN", "starting_structure": "a calculated one from the Materials Project"}, "ground_state": {"method": "r²SCAN", "program": "dft", "energy_above_hull_meV_per_atom": 0, "magnetic_order": "none"}, "notes_on_the_results": {"notes": ["By Löwdin's projections, Sb1's valence shell holds 1.84 s and 1.52 p electrons, of which the p orbital along the axis of Vzz holds 0.61 electrons, and the two across it 0.46 each on average; Sb2's valence shell holds 0.91 s and 1.65 p electrons, of which the p orbital along the axis of Vzz holds 0.54 electrons, and the two across it 0.55 each on average. These counts move charge from anions to cations, so they compare only between sites with like neighbours, and to about 0.03 electron. In our tests an imbalance of under 0.2 electron followed the gradient poorly. In a few test crystals an s electron was worth about −19 mm/s of shift, and a p electron +1."]}, "run_times": {"this_property": ["r²SCAN single point with electric field gradients (80 atoms, 48 k-points): 56 s on 16 vCPUs (AMD EPYC).", "r²SCAN single point (80 atoms, 48 k-points): 2.1 min on 16 vCPUs (AMD EPYC).", "Together these used 49 vCPU-minutes."]}}